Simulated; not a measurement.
{"formula": "C26H24Cl2CoN8O10S2", "space_group": "P-1", "property": "electric field gradients and quadrupole couplings", "method": {"name": "r²SCAN+rVV10", "program": "dft", "known_error": "In our tests on 74 crystals, none a known magnet or with a U, 83 quadrupole couplings lay typically 10% from the measured ones, but small ones can be far off, and in four salts with nearly degenerate d orbitals Fe's Mössbauer splittings were mostly 1.6 to 3 times too large."}, "notes": ["The gradients are for atoms at rest. Vzz is the tensor's principal value of largest size. A coupling is the size of eQVzz/h, for the isotope's tabulated quadrupole moment Q (Stone, IAEA, INDC(NDS)-0833, 2021). A site's number counts its element's sites in the structure's order.", "The gradients are those of the magnetic state, whose order, uneven filling of the orbitals or slight distortion can give a site a gradient or an asymmetry that the structure's symmetry forbids. Where it makes a site's atoms differ, the largest is given. An NQR line leaves out the hyperfine field of that order, which would split it.", "Our tests had no ²H, and no ¹⁴N in a molecule. Where water or a CH₃, NH₃ or NH₄ group turns, a measured coupling is an average, and can be far smaller.", "The remaining notes are on the crystal's structure and ground state.", "Without a U, the gap in r²SCAN+rVV10 of a compound with moments on an open d shell can be several times too narrow.", "r²SCAN+rVV10 can choose the wrong magnetic order, or give one to a crystal that really has none."], "caution": "Some of these results are doubtful; see the notes after them.", "values": {"sites": {"Co": {"Vzz_1e21_V_per_m2": -15.9, "asymmetry": 0.61, "isotope": "59Co", "quadrupole_coupling_size_MHz": 161, "highest_NQR_line_MHz": 33.2}, "C1": {"Vzz_1e21_V_per_m2": 3.19, "asymmetry": 0.08}, "C2": {"Vzz_1e21_V_per_m2": 1.95, "asymmetry": 0.77}, "C3": {"Vzz_1e21_V_per_m2": -2.71, "asymmetry": 0.05}, "C4": {"Vzz_1e21_V_per_m2": 3.11, "asymmetry": 0.57}, "C5": {"Vzz_1e21_V_per_m2": 3.14, "asymmetry": 0.2}, "C6": {"Vzz_1e21_V_per_m2": 4.07, "asymmetry": 0.08}, "C7": {"Vzz_1e21_V_per_m2": -2.13, "asymmetry": 0.32}, "C8": {"Vzz_1e21_V_per_m2": 3.28, "asymmetry": 0.86}, "C9": {"Vzz_1e21_V_per_m2": -2.03, "asymmetry": 0.82}, "C10": {"Vzz_1e21_V_per_m2": 4.66, "asymmetry": 0.03}, "C11": {"Vzz_1e21_V_per_m2": 3.39, "asymmetry": 0.1}, "C12": {"Vzz_1e21_V_per_m2": 3.16, "asymmetry": 0.18}, "C13": {"Vzz_1e21_V_per_m2": 4.19, "asymmetry": 0.09}, "O1": {"Vzz_1e21_V_per_m2": -16.1, "asymmetry": 0.82, "isotope": "17O", "quadrupole_coupling_size_MHz": 9.94, "highest_NQR_line_MHz": 2.71}, "O2": {"Vzz_1e21_V_per_m2": 20.0, "asymmetry": 0.08, "isotope": "17O", "quadrupole_coupling_size_MHz": 12.4, "highest_NQR_line_MHz": 3.71}, "O3": {"Vzz_1e21_V_per_m2": 19.4, "asymmetry": 0.03, "isotope": "17O", "quadrupole_coupling_size_MHz": 12.0, "highest_NQR_line_MHz": 3.61}, "O4": {"Vzz_1e21_V_per_m2": 19.3, "asymmetry": 0.03, "isotope": "17O", "quadrupole_coupling_size_MHz": 12.0, "highest_NQR_line_MHz": 3.59}, "O5": {"Vzz_1e21_V_per_m2": 19.5, "asymmetry": 0.04, "isotope": "17O", "quadrupole_coupling_size_MHz": 12.1, "highest_NQR_line_MHz": 3.62}, "N1": {"Vzz_1e21_V_per_m2": -9.27, "asymmetry": 0.43, "isotope": "14N", "quadrupole_coupling_size_MHz": 4.58, "highest_NQR_line_MHz": 3.93}, "N2": {"Vzz_1e21_V_per_m2": -6.98, "asymmetry": 0.72, "isotope": "14N", "quadrupole_coupling_size_MHz": 3.45, "highest_NQR_line_MHz": 3.21}, "N3": {"Vzz_1e21_V_per_m2": -9.4, "asymmetry": 0.26, "isotope": "14N", "quadrupole_coupling_size_MHz": 4.65, "highest_NQR_line_MHz": 3.79}, "N4": {"Vzz_1e21_V_per_m2": -6.75, "asymmetry": 0.05, "isotope": "14N", "quadrupole_coupling_size_MHz": 3.34, "highest_NQR_line_MHz": 2.55}, "H1": {"Vzz_1e21_V_per_m2": 2.89, "asymmetry": 0.05, "isotope": "2H", "quadrupole_coupling_size_MHz": 0.2, "highest_NQR_line_MHz": 0.152}, "H2": {"Vzz_1e21_V_per_m2": 2.8, "asymmetry": 0.05, "isotope": "2H", "quadrupole_coupling_size_MHz": 0.194, "highest_NQR_line_MHz": 0.148}, "H3": {"Vzz_1e21_V_per_m2": 2.8, "asymmetry": 0.07, "isotope": "2H", "quadrupole_coupling_size_MHz": 0.193, "highest_NQR_line_MHz": 0.149}, "H4": {"Vzz_1e21_V_per_m2": 2.68, "asymmetry": 0.07, "isotope": "2H", "quadrupole_coupling_size_MHz": 0.185, "highest_NQR_line_MHz": 0.142}, "H5": {"Vzz_1e21_V_per_m2": 3.18, "asymmetry": 0.17, "isotope": "2H", "quadrupole_coupling_size_MHz": 0.22, "highest_NQR_line_MHz": 0.174}, "H6": {"Vzz_1e21_V_per_m2": 2.74, "asymmetry": 0.03, "isotope": "2H", "quadrupole_coupling_size_MHz": 0.189, "highest_NQR_line_MHz": 0.143}, "H7": {"Vzz_1e21_V_per_m2": 2.77, "asymmetry": 0.09, "isotope": "2H", "quadrupole_coupling_size_MHz": 0.192, "highest_NQR_line_MHz": 0.148}, "H8": {"Vzz_1e21_V_per_m2": 2.75, "asymmetry": 0.09, "isotope": "2H", "quadrupole_coupling_size_MHz": 0.19, "highest_NQR_line_MHz": 0.147}, "H9": {"Vzz_1e21_V_per_m2": 2.74, "asymmetry": 0.1, "isotope": "2H", "quadrupole_coupling_size_MHz": 0.189, "highest_NQR_line_MHz": 0.146}, "H10": {"Vzz_1e21_V_per_m2": 2.9, "asymmetry": 0.05, "isotope": "2H", "quadrupole_coupling_size_MHz": 0.2, "highest_NQR_line_MHz": 0.153}, "H11": {"Vzz_1e21_V_per_m2": 2.8, "asymmetry": 0.07, "isotope": "2H", "quadrupole_coupling_size_MHz": 0.194, "highest_NQR_line_MHz": 0.149}, "H12": {"Vzz_1e21_V_per_m2": 2.82, "asymmetry": 0.04, "isotope": "2H", "quadrupole_coupling_size_MHz": 0.195, "highest_NQR_line_MHz": 0.148}, "S": {"Vzz_1e21_V_per_m2": 14.9, "asymmetry": 0.48, "isotope": "33S", "quadrupole_coupling_size_MHz": 24.9, "highest_NQR_line_MHz": 12.9}, "Cl": {"Vzz_1e21_V_per_m2": 1.13, "asymmetry": 0.23, "Vzz_axis": "towards a neighbouring O", "isotope": "35Cl", "quadrupole_coupling_size_MHz": 2.22, "highest_NQR_line_MHz": 1.12}}}, "structure": {"cell": {"a": 8.825, "b": 9.45, "c": 9.322, "alpha": 87.61, "beta": 89.32, "gamma": 74.19}, "sites": [["Co", "1a", 0, 0, 0], ["C", "2i", 0.0307, 0.7509, 0.5329], ["C", "2i", 0.0289, 0.4607, 0.2883], ["C", "2i", 0.068, 0.5684, 0.189], ["C", "2i", 0.1114, 0.2306, 0.3939], ["C", "2i", 0.1169, 0.5095, 0.6432], ["C", "2i", 0.1467, 0.6186, 0.552], ["C", "2i", 0.1743, 0.6934, 0.005], ["C", "2i", 0.2369, 0.9623, 0.7448], ["C", "2i", 0.2476, 0.7543, 0.8868], ["C", "2i", 0.2998, 0.0951, 0.0652], ["C", "2i", 0.3642, 0.8867, 0.6636], ["C", "2i", 0.3765, 0.6721, 0.8124], ["C", "2i", 0.4356, 0.7395, 0.6981], ["O", "2i", 0.1763, 0.0403, 0.1273], ["O", "2i", 0.3021, 0.8251, 0.3193], ["O", "2i", 0.4288, 0.1894, 0.6415], ["O", "2i", 0.4851, 0.5943, 0.3654], ["O", "2i", 0.4937, 0.7245, 0.1434], ["N", "2i", 0.0071, 0.2918, 0.8228], ["N", "2i", 0.0544, 0.7792, 0.0732], ["N", "2i", 0.1416, 0.3335, 0.3052], ["N", "2i", 0.1783, 0.8979, 0.8542], ["H", "2i", 0.0506, 0.8379, 0.462], ["H", "2i", 0.2028, 0.4041, 0.6611], ["H", "2i", 0.2047, 0.1287, 0.4067], ["H", "2i", 0.181, 0.0786, 0.7239], ["H", "2i", 0.2252, 0.9573, 0.1939], ["H", "2i", 0.2589, 0.6005, 0.4971], ["H", "2i", 0.2464, 0.1882, -0.0071], ["H", "2i", 0.3805, 0.01, 1.0047], ["H", "2i", 0.363, 0.1318, 0.1496], ["H", "2i", 0.4069, 0.9433, 0.5757], ["H", "2i", 0.4274, 0.5569, 0.8415], ["H", "2i", 0.465, 0.3223, 0.363], ["S", "2i", 0.2233, 0.5144, 0.0694], ["Cl", "2i", 0.4653, 0.7376, 0.2962]], "relaxed_in": "r²SCAN+rVV10", "starting_structure": "a measured one from the Crystallography Open Database"}, "ground_state": {"method": "r²SCAN+rVV10", "program": "dft", "energy_above_hull_meV_per_atom": 493, "magnetic_order": "ferromagnetic", "kind_of_order_is_decided_in_this_method": false}, "notes_on_the_results": {"notes": ["By Löwdin's projections, Cl's p orbital along the axis of Vzz holds 1.02 electrons, and the two across it 1.00 each on average. These counts move charge from anions to cations, so they compare only between sites with like neighbours, and to about 0.03 electron. In our tests an imbalance of under 0.2 electron followed the gradient poorly.", "Where the asymmetry is near 1, Vzz's sign and axis say little.", "The remaining notes are on the crystal's structure and ground state.", "The magnetic order is undecided, since the lowest states are too close to rank with confidence. The spins lie 8.8 Å or more apart and hardly couple, so they would be paramagnetic at all but the lowest temperatures.", "With one of its ions in another spin state, the crystal lies lower than in the state to which the values belong."]}, "run_times": {"this_property": ["r²SCAN+rVV10 single point with electric field gradients (73 atoms, 64 k-points, spin-polarised): 5.2 min on 16 vCPUs (Intel Xeon).", "r²SCAN+rVV10 single point (73 atoms, 64 k-points, spin-polarised): 13 min on 16 vCPUs (Intel Xeon).", "Together these used 4.8 vCPU-hours."]}}